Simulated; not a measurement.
{"formula": "YScTi2Ge2", "space_group": "P4mm", "property": "magnetic ground state among collinear orders", "method": {"name": "r²SCAN", "program": "dft", "known_error": "On metals with no moment on V to Ni or in an f shell in our tests, it told rightly whether a magnet has a net moment or is an antiferromagnet in 4 of 7, gave moments to 7 of 18 that have no magnetic order, and made weak magnets' moments several times too large. Its competing phases and elements may have used any of our builds. Put on one zero, their energies agreed within 0.13 meV per atom in nine of ten, but about one magnetic run in fifty ended in another state."}, "notes": ["The moments are spins alone, and a site's is that within a sphere whose radius is about 0.4 of its atom's shortest bond.", "A label such as Ge2 counts that element's sites, in the structure's order.", "r²SCAN can give a metal moments that are too large, or that the real one lacks, and can choose the wrong order."], "caution": "Some of these results are doubtful; see the notes after them.", "values": {"magnetic_order": "antiferromagnetic", "kind_of_order_is_decided_in_this_method": true, "net_moment_μB_per_formula_unit": 0.0, "site_moments_μB": {"Y": [0.09, -0.09], "Sc": [0.29, -0.29], "Ti": [0.71, -0.71], "Ge2": [0.06, -0.06]}, "list_of_orders": [{"order": "spins opposed in none of the Ti–Ti pairs at 2.81 Å, none of the Sc–Ti pairs at 3.22 Å and all at 5.40 Å", "energy_meV_per_magnetic_atom": -8.2}, {"order": "the ground state's order (spins opposed in none of the Ti–Ti pairs at 2.81 Å, all of the Sc–Ti pairs at 3.22 Å and none at 5.40 Å)", "energy_meV_per_magnetic_atom": -6.5}, {"order": "parallel spins", "energy_meV_per_magnetic_atom": 0}]}, "structure": {"cell": {"a": 3.978, "c": 7.55}, "sites": [["Y", "1a", 0, 0, 0], ["Sc", "1b", 0.5, 0.5, 0.3071], ["Ti", "2c", 0.5, 0, 0.6427], ["Ge", "1a", 0, 0, 0.3944], ["Ge", "1b", 0.5, 0.5, 0.8931]], "relaxed_in": "r²SCAN", "starting_structure": "a calculated one from the Open Quantum Materials Database"}, "ground_state": {"method": "r²SCAN", "program": "dft", "energy_above_hull_meV_per_atom": 13}, "notes_on_the_results": {"notes": ["By their coarse meshes of k-points, the list's energies can be several meV off.", "Spins are parallel out to 6.29 Å, and opposed in all of the Ti–Ti pairs at 7.55 Å and in none at 7.96 Å. The spins form alternating (001) layers, 7.6 Å apart.", "This is the lowest state found from nine collinear starts. The list's distances and energies, per Ti, are from rougher runs with fewer k-points, on the structure relaxed from parallel spins. With the full k-points, and relaxed only where that promised a gain, this state lies 7.1 meV per Ti below parallel spins. Relaxing this order promised next to no gain, so its structure is the one to which the parallel start relaxed. The order that is lowest in the list has no final run to set against this one, so the pattern of the opposed spins is in doubt. The list leaves out further states, from +23 up."]}}